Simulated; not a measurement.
{"formula": "RbLi2InCl6", "space_group": "R-3", "property": "orbital make-up of the electronic states", "method": {"name": "r²SCAN+rVV10, with Löwdin's projections of the states", "program": "our DFT code", "known_error": "In our tests on 61 crystals, our DFT code and VASP agreed within 0.05 eV on a centre and 1 point on a share nine times in ten, but another choice of orbitals often changes a share by 10 to 60% of itself, and typically moves a centre by 0.1 eV, or by 0.3 for an early metal's d and 0.7 for a metal's p."}, "notes": ["Our DFT code projects the states on free atoms' orbitals, made orthogonal by Löwdin's method, and our own script averages over energy, so counts and shares are approximate.", "A shell's centre is the mean energy of the middle 80% of its filled states, over all its element's atoms, and its marks are the means around their 10% and 90% points. Its count includes its share of the bonds, so a formally empty shell has one too.", "Energies are from the valence-band top, and states are counted down to −17 eV. A shell may have gaps between its marks, so its centre is a mean and needn't be a level. Weight in a distant band can pull a mark far out, and the centre too.", "The shares of the highest filled and the lowest empty state are means over any states that are degenerate with them. Those within 0.3 eV can differ, since a flatter band nearby can outweigh that state.", "The rest of the states lies in shells that aren't named, such as most elements' outer s, or in no orbital, as between the atoms. Most metals' empty p shells aren't projected on, so their neighbours' counts and shares take in part of that weight.", "These states are calculated without spin–orbit coupling, which would split In 5p and Rb 4p.", "The remaining notes are on the crystal's structure and ground state.", "The gap of a halide in r²SCAN+rVV10 is typically 25 to 35% too narrow, by our tests."], "values": {"filled_shells": {"Rb 4p": {"electrons_per_atom": 6.0, "centre_eV": -8.38, "lower_mark_eV": -8.4, "upper_mark_eV": -8.3}, "In 5s": {"electrons_per_atom": 0.8, "centre_eV": -5.56, "lower_mark_eV": -13.8, "upper_mark_eV": -4.2}, "In 5p": {"electrons_per_atom": 1.4, "centre_eV": null, "lower_mark_eV": null, "upper_mark_eV": -2.0}, "Cl 3p": {"electrons_per_atom": 5.6, "centre_eV": -1.04, "lower_mark_eV": -2.6, "upper_mark_eV": -0.2}}, "shares_within_0.3_eV_of_the_valence_band_top_percent": {"Cl 3p": 99, "the rest": 1}, "shares_within_0.3_eV_of_the_conduction_band_bottom_percent": {"In 5s": 50, "Cl 3p": 35, "the rest": 15}, "shares_of_the_highest_filled_state_percent": {"Cl 3p": 99, "the rest": 1}, "shares_of_the_lowest_empty_state_percent": {"In 5s": 40, "Cl 3p": 26, "the rest": 34}}, "structure": {"cell": {"a": 6.374, "c": 23.213}, "sites": [["Rb", "3a", 0, 0, 0], ["Li", "6c", 0, 0, 0.1706], ["In", "3b", 0, 0, 0.5], ["Cl", "18f", 0.0017, 0.329, 0.4392]], "relaxed_in": "r²SCAN+rVV10", "starting_structure": "a calculated one from the Alexandria database"}, "ground_state": {"method": "r²SCAN+rVV10", "program": "our DFT code", "energy_above_hull_meV_per_atom": 15, "magnetic_order": "none"}, "notes_on_the_results": {"notes": ["Part of In 5p lies far down, among the s bands, which pull its lower mark down to −13.5 eV, and can pull its centre too, which comes out at −6.73 eV, so neither is given as a value.", "The highest energy at which Rb 4p holds most of the states is −8.31 eV, and the next band begins 4.00 eV above that."]}, "run_times": {"this_property": ["Our DFT code, r²SCAN+rVV10 single point with density of states (10 atoms, 5×5×5 k-mesh, 11×11×11 k-mesh for the density of states): 23 s on 16 vCPUs (Intel Xeon)."]}}